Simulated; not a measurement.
{"formula": "NaTa3O8", "space_group": "Ibam", "property": "point defect", "of": {"defect": "interstitial Ta"}, "method": {"name": "HSE06 supercell at one k-point, with the atoms held where r²SCAN left them after a search in PBEsol, and corrected for its size", "program": "VASP 6.6.1, with our DFT code for the band gap and the permittivities, and pydefect 0.10.1 for the correction"}, "notes": ["Charges from +5 to +1 were calculated, in a supercell of 96 atoms whose images lie 10.1 Å apart. There, at one mean-value k-point, away from Γ, VASP relaxed 14 defect structures with PBEsol, and then, with r²SCAN, the best at each charge that the defect held. A relaxation stops, often at its first step in the second functional, once it is predicted to gain under 4 meV more in the first or 8 meV in the second, and that gain is counted. One that runs out of steps may have up to 50 meV left. The size correction (after Kumagai and Oba) uses a static permittivity of 22 to 74 by axis.", "Each charge's spin was chosen at a k-point that splits degenerate levels, and in PBEsol unless another came close there, so a higher one may be the true one. Only its likeliest places were calculated, so a lower one may have been missed. Only the nearest neighbours are listed, so longer bonds may be left out.", "In such a compound of Ta, HSE06's gap may be too wide as well as too narrow, and the levels' depths err with it.", "The remaining notes are on the crystal's structure and ground state.", "A real form can lie above another if it is made at high pressure or temperature. DFT can also misrank two forms, as r²SCAN puts rutile above anatase, and hcp Co above bcc.", "In a wide-gap oxide of Ti, V, Nb, Ta, Mo or W, the gap in r²SCAN is typically 0 to 15% below the measured edge of absorption, by our tests."], "caution": "Some of these results are doubtful; see the notes after them.", "structure": {"cell": {"a": 7.244, "b": 10.411, "c": 7.024}, "sites": [["Na", "4a", 0, 0, 0.25], ["Ta", "4b", 0.5, 0, 0.25], ["Ta", "8j", 0.2395, 0.2628, 0], ["O", "8j", 0.0112, 0.8272, 0], ["O", "8j", 0.115, 0.4298, 0], ["O", "16k", 0.1947, 0.358, 0.2968]], "relaxed_in": "r²SCAN", "starting_structure": "a measured one from the Crystallography Open Database"}, "values": {"host_band_gap_eV": 4.23, "stable_charges": null, "transition_levels": [{"charges": "+5/+4", "above_valence_band_eV": 2.68, "below_conduction_band_eV": 1.55}, {"charges": "+4/+1", "above_valence_band_eV": 3.52, "below_conduction_band_eV": 0.71}, {"charges": "+1/0", "above_valence_band_eV": null, "below_conduction_band_eV": null}]}, "ground_state": {"method": "r²SCAN", "program": "our DFT code", "energy_above_hull_meV_per_atom": 8, "magnetic_order": "none"}, "notes_on_the_results": {"notes": ["VASP then ran HSE06 on five of the defect's structures and on the perfect cell, with the atoms held. Those are the states that were stable in r²SCAN or might become so, with any other spin that lay lowest in PBEsol but that neither of the two could hold, and the hybrid hasn't tested any other charge. The valence-band top is the perfect cell's highest level, moved by r²SCAN's step from its k-point to the true top, and the gap of 4.2 eV is HSE06's by our DFT code. These values leave out spin–orbit coupling, which hardly changes the ground state's gap.", "The study in r²SCAN has these doubts. No charge more negative than +1 was calculated. The defect may rearrange again to take more carriers, so which of those are stable isn't known. The hybrid ran only on its structures, so a level beside a charge of 0 isn't settled here either.", "As the Fermi level rises through the gap, the defect's charge seems to go from +5 to +4, then +1, then 0. (+5/+4) lies 2.68 eV above the valence-band top and 1.55 eV below the conduction-band bottom. (+4/+1) lies 3.52 eV above the valence-band top and 0.71 eV below the conduction-band bottom. It takes more than one electron at once (negative U), and there the charge +3 lies 0.09 eV higher and +2 lies 0.28 eV higher. (+1/0) isn't settled: at a charge of 0, its electron might trap itself in so polar a crystal, and no distortion that would trap it was calculated. It isn't known whether the defect can turn negative.", "Counting from the valence-band top, the study from r²SCAN's energies, in the same gap, has (+5/+4) at 2.69 eV; (+4/+1) at 3.54 eV; (+1/0) not settled. Not all of that study's levels are settled.", "At a charge of +4, with one unpaired electron and 78% of the atoms' spin on one Ta, it has 6 O at 1.90 to 2.15 Å, and one Na atom has moved 1.2 Å away from it. At a charge of +1, it has 6 O at 2.04 to 2.38 Å. At a charge of +5, it has 5 O at 1.90 to 2.02 Å, and 2 Na atoms have moved 0.9 Å away from it.", "Where Ta has a partly filled d or f shell, its levels are less sure, since its structures and spins come from semilocal functionals, and a hybrid too can misplace such a shell. At a charge of +5 the correction for the cell's size is 2.2 eV. It takes the charge as a point, and hasn't been tested here at so high a charge, so what rests on that state is less sure than usual.", "The remaining notes are on the crystal's structure and ground state.", "The crystal lies 8 meV per atom above another structure of this formula, one built by analogy with a form of LiTa₃O₈, in space group C2/c."], "on_the_method": {"known_error": "This sort of defect wasn't checked systematically, but donors' levels deeper than 0.1 eV were 0.3 eV from measured ones on average, and anion vacancies' 0.5 eV."}}, "run_times": {"this_property": ["Our DFT code, r²SCAN single point (24 atoms, 48 k-points): 17 s on 4 vCPUs (Intel Xeon Platinum 8488C).", "Our DFT code, HSE06 single point with band energies (24 atoms, 3×3×3 k-mesh, bands at 3 k-points): 69 s on 16 vCPUs (Intel Xeon).", "Our DFT code, r²SCAN single point with band energies (24 atoms, 4×4×4 k-mesh, bands at 4 k-points): 18 s on 4 vCPUs (Intel Xeon).", "Our DFT code, r²SCAN DFPT Γ-point phonons, permittivity and Born charges with their ground state (24 atoms, 48 k-points, further k-points of its own for the field's response): 2.7 min on 4 vCPUs (Intel Xeon 6975P-C).", "pydefect, finite-size charge corrections, 24 runs: 2 to 3 s each on 4 vCPUs (AMD EPYC), summing to 60 s.", "Its runs, timed or not, include those on the perfect crystal, and the semilocal search for the defect's structures."]}}